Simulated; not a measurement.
{"formula": "K2CrOF5", "space_group": "Cmcm", "property": "dielectric response", "method": {"name": "r²SCAN+U (U = 1 eV on Cr) finite displacements for the vibrations and the Born charges, by forces and Berry phases, and HSE06 perturbation theory for the electronic permittivity, at 0 K, in its magnetic order", "program": "dft", "known_error": "In our tests of this method on magnetic insulators in which HSE06 gave a value, most of them with a U, the electronic permittivity was typically 5% from the measured one (12 crystals, whose mean errors reached 10%), and the static one typically 7% (15, many measured at room temperature, whose mean errors reached 21%)."}, "notes": ["Perturbation theory here doesn't take r²SCAN with spin, so the electronic permittivity is HSE06's, on the same structure.", "The indices and the reflectance, at normal incidence, hold well below the gap and above the vibrations, and the polarisability is by Clausius and Mossotti's relation. A single permittivity is a mean over directions, and the single index and the reflectance follow from the mean electronic permittivity. The principal indices are listed lowest first, and the birefringence is their spread.", "Tensors have x along a and y in the plane of a and b, and a Born tensor is that of the atom at its site's listed position, with a row for each direction of the field. An element's sites are numbered in the structure's order.", "The listed frequencies are harmonic, at Γ and transverse, with each degenerate set given once. Stability away from Γ wasn't calculated.", "The remaining notes are on the crystal's structure and ground state.", "In our tests on five chlorides and bromides, the gap in r²SCAN with a U was up to 1.5 eV too narrow. We have tested no fluoride, whose gap may be several eV too narrow.", "r²SCAN+U can choose the wrong magnetic order, or give one to a crystal that really has none."], "caution": "The crystal's structure or ground state is in some doubt; see the notes after the results.", "values": {"static_permittivity": 5.74, "electronic_permittivity": 2.2, "ionic_permittivity": 3.54, "refractive_index": 1.48, "principal_refractive_indices": [1.465, 1.469, 1.518], "birefringence": 0.054, "reflectance_below_the_gap": 0.038, "electronic_polarisability_Å3_per_formula_unit": 9.22, "static_permittivity_tensor": [[6.0, 0, 0], [0, 5.48, 0], [0, 0, 5.73]], "electronic_permittivity_tensor": [[2.15, 0, 0], [0, 2.31, 0], [0, 0, 2.16]], "born_charges_e": [{"site": "K", "mean": 1.18, "tensor": [[1.18, 0, 0], [0, 1.17, 0.04], [0, 0.05, 1.19]]}, {"site": "Cr", "mean": 3.46, "tensor": [[3.49, 0, 0], [0, 3.33, 0], [0, 0, 3.57]]}, {"site": "O", "mean": -0.84, "tensor": [[-0.59, 0, 0], [0, -1.36, 0], [0, 0, -0.58]]}, {"site": "F1", "mean": -1.15, "tensor": [[-0.83, 0, 0], [0, -1.73, 0], [0, 0, -0.88]]}, {"site": "F2", "mean": -0.96, "tensor": [[-0.64, 0, 0], [0, -0.66, -0.04], [0, -0.11, -1.59]]}, {"site": "F3", "mean": -0.95, "tensor": [[-1.58, 0.08, 0], [0.12, -0.64, 0], [0, 0, -0.65]]}], "infrared_active_frequencies_cm-1": [56, 85, 112, 126, 126, 133, 156, 167, 180, 224, 325, 326, 328, 340, 348, 401, 501, 574, 582, 582, 997], "permittivity_that_each_adds": [0.09, 0.0, 0.26, 0.78, 0.88, 0.64, 0.02, 0.06, 0.03, 0.0, 0.13, 0.05, 0.08, 0.04, 0.0, 0.06, 0.01, 0.17, 0.17, 0.03, 0.03], "other_optical_frequencies_cm-1": [49, 59, 65, 67, 73, 81, 100, 104, 105, 120, 122, 128, 131, 133, 172, 193, 226, 281, 288, 326, 328, 339, 341, 353, 398, 481, 578, 582, 613, 997], "highest_polar_longitudinal_frequency_cm-1": 1019}, "structure": {"cell": {"a": 8.482, "b": 7.763, "c": 8.202}, "sites": [["K", "8e", 0.217, 0, 0], ["Cr", "4c", 0, 0.2928, 0.25], ["O", "4c", 0, 0.4945, 0.25], ["F", "4c", 0, 0.0427, 0.25], ["F", "8f", 0, 0.2665, 0.0269], ["F", "8g", 0.2161, 0.265, 0.25]], "relaxed_in": "r²SCAN+U (U = 1 eV on Cr)", "starting_structure": "a calculated one from the Materials Project"}, "ground_state": {"method": "r²SCAN+U", "program": "dft", "energy_above_hull_meV_per_atom": 52, "magnetic_order": "antiferromagnetic", "kind_of_order_is_decided_in_this_method": false}, "notes_on_the_results": {"notes": ["Of the 3.54 that the ions add to the mean permittivity, 0.88 comes from the vibration at 126 cm⁻¹ (kinetic energy 63% K and 29% F), 0.78 from that at 126 cm⁻¹ (68% K, 18% F and 11% Cr) and 0.64 from that at 133 cm⁻¹ (53% K and 42% F). The lowest vibration that adds 0.1 or more is at 112 cm⁻¹ (56% K, 25% F and 15% O), and adds 0.26. The polar vibrations' mean frequency, weighted by what each adds and taken over inverse squares, is 142 cm⁻¹. That leaves out those under 112 cm⁻¹, which together add only 0.09.", "The lowest optical vibration's kinetic energy is 46% F, 40% O and 14% Cr, and the highest one's 76% O and 24% Cr.", "The structure's symmetry forbids piezoelectricity.", "For comparison, the crystal was relaxed again and calculated wholly in PBEsol, with a U of 2.8 eV on Cr. Its volume there is 1.9% larger. Its gap on the k-mesh is then 2.01 eV. That gives a mean electronic permittivity of 2.35 and a static one of 7.01, with the lowest vibration at 28 cm⁻¹. That relaxation, and any run in PBEsol with phonons or Berry phases, count in this record's times, but not in its values.", "The remaining notes are on the crystal's structure and ground state.", "The crystal's relaxation began in space group C2/c with 18 atoms in the primitive cell, and ended within 0.03 Å of the higher symmetry of space group Cmcm.", "The magnetic order is undecided, since the lowest states are too close to rank with confidence.", "The gap depends on the order: in r²SCAN+U and on the same k-points, another state, with a net moment of 1.0 μB per formula unit, has a gap that is 0.18 eV narrower."]}, "run_times": {"this_property": ["r²SCAN+U finite-difference Γ-point phonons with their ground state (18 atoms, 72 k-points, spin-polarised): 6.4 min on 16 vCPUs (AMD EPYC).", "r²SCAN+U single point with Berry-phase polarisation, 21 runs (18 atoms, 100 k-points, spin-polarised): 13 to 30 s each on 16 vCPUs (AMD EPYC), summing to 7.2 min.", "HSE06 single point (18 atoms, 3×3×3 k-mesh, spin-polarised): 3.7 min on 16 vCPUs (AMD EPYC).", "HSE06 DFPT permittivity and Born charges with their ground state (18 atoms, 3×3×3 k-mesh, further k-points of its own for the field's response, spin-polarised): 3.1 min on 32 vCPUs (AMD EPYC).", "PBEsol+U single point, 5 runs (18 atoms, spin-polarised): from 14 s (32 k-points, light settings) to 69 s (150 k-points) on 4 vCPUs, summing to 2.3 min.", "PBEsol+U search for the lowest filling of the orbitals, 2 runs (18 atoms, 8 k-points, spin-polarised, light settings): 11 to 22 s each on 4 vCPUs.", "PBEsol+U relaxation (18 atoms, 32 k-points, spin-polarised, 6 steps): 45 s on 4 vCPUs (Intel Xeon).", "PBEsol+U single point with band energies (18 atoms, 150 k-points, bands at 53 k-points, spin-polarised): 26 s on 16 vCPUs (AMD EPYC).", "PBEsol+U single point with band energies (18 atoms, 150 k-points, bands at 4 k-points, spin-polarised): 55 s on 4 vCPUs (Intel Xeon).", "PBEsol+U DFPT Γ-point phonons, permittivity and Born charges with their ground state (18 atoms, 72 k-points, further k-points of its own for the field's response, spin-polarised): 2.0 min on 16 vCPUs (AMD EPYC).", "Together these used 7.2 vCPU-hours."]}}